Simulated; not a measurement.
{"formula": "Rb2PbSeS", "space_group": "P2_1/m", "property": "spin–orbit splittings at the band edges", "method": {"name": "r²SCAN with spin–orbit coupling", "program": "dft", "known_error": "In our tests on 11 semiconductors with no atom heavier than tellurium, r²SCAN's split-off energies were typically 5% under the measured ones (in Carrier and Wei, arXiv:cond-mat/0403409), while its gaps are usually too narrow, and its spin splittings have had only one test against measurement (Sakano et al., arXiv:1205.3005)."}, "notes": ["The bands, and so the gap, were made self-consistent with spin–orbit coupling, with no atom moved.", "The crystal has an inversion, which with time reversal keeps every level twofold, so no band's spins are split.", "Coordinates of k are in the reciprocal axes of the conventional cell.", "The remaining notes are on the crystal's structure and ground state.", "With spin–orbit coupling a gap in r²SCAN+rVV10 is usually too narrow, so it needn't be nearer the real one than the gap without."], "caution": "The crystal's structure or ground state is in some doubt; see the notes after the results.", "values": {"r²SCAN_gap_without_the_coupling_eV": 1.48, "r²SCAN_gap_with_the_coupling_eV": 1.34, "valence_top_at": "near k = (0.5, 0.13, 0)", "conduction_bottom_at": "near k = (0.17, 0, −0.37)", "valence_spin_splitting_meV": 0, "valence_spin_splitting_coefficient_α_eV_Å": 0, "conduction_spin_splitting_meV": 0, "conduction_spin_splitting_coefficient_α_eV_Å": 0}, "structure": {"cell": {"a": 9.246, "b": 4.392, "c": 9.69, "beta": 101.82}, "sites": [["Rb", "2e", 0.1392, 0.25, 0.3888], ["Rb", "2e", 0.293, 0.25, 0.9107], ["Pb", "2e", 0.5155, 0.25, 0.3651], ["Se", "2e", 0.6287, 0.25, 0.8063], ["S", "2e", 0.7857, 0.25, 0.343]], "relaxed_in": "r²SCAN+rVV10", "starting_structure": "a calculated one from the Alexandria database"}, "ground_state": {"method": "r²SCAN+rVV10", "program": "dft", "energy_above_hull_meV_per_atom": 16, "magnetic_order": "none"}, "notes_on_the_results": {"notes": ["Without the coupling, neither edge is a threefold level that lies clear of the other bands, so no split-off energy is given.", "The remaining notes are on the crystal's structure and ground state.", "Spin–orbit coupling narrows the gap in r²SCAN+rVV10 little, if at all. In our tests on such compounds of Pb, Bi or Po, that gap was typically 20 to 30% narrower than HSE06's, which may itself be too wide."]}, "run_times": {"this_property": ["r²SCAN single point, 2 runs (10 atoms): 10 s (24 k-points) and 21 s (100 k-points) on 4 vCPUs.", "r²SCAN single point with band energies (10 atoms, 24 k-points, bands at 86 k-points): 12 s on 16 vCPUs (AMD EPYC).", "r²SCAN single point with band energies, 2 runs (10 atoms, 24 k-points): 13 s (bands at 26 k-points) and 23 s (bands at 41 k-points) on 4 vCPUs (AMD EPYC).", "r²SCAN+SOC single point with band energies (10 atoms, 24 k-points, with a search for the band edges over many further k-points): 14 s on 16 vCPUs (AMD EPYC).", "Together these used 11 vCPU-minutes."]}}